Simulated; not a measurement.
{"formula": "KCaPmBr6", "space_group": "P-31c", "property": "relaxed structure and formation energy", "method": {"name": "r²SCAN+rVV10", "program": "our DFT code"}, "notes": ["A learned potential took the relaxation's first steps, and DFT finished it. No distortion of lower symmetry was looked for, except any that an order of spins or orbitals brings, so the crystal may be unstable against one.", "The hull is built from a list of measured and predicted phases of these elements, in the same method. Most of those were relaxed by a learned potential and then loosely by DFT, which in a few left the potential's cell as it was.", "The density takes Pm's mass number as 145.", "The formation energy is relative to bcc K, fcc Ca, double hcp Pm and solid Br₂.", "Our list of phases has no other structure of this formula, so none was compared.", "Pm is calculated as trivalent, with its 4f electrons held in the core, so their moment and levels are left out. Its PAW file is pslibrary's, regenerated with an added f projector that was set by agreement with VASP.", "Holding 4f in the core leaves false steps in formation energy from one lanthanide to the next. The energy above the hull mostly cancels these steps. A frozen 4f shell overstates the lanthanides' contraction. In our r²SCAN tests against measured cells, insulators' volumes were typically 2% too large with Pr or Nd and 1 to 2% too small with Dy to Tm, against 0.5% too large with Y, La or Lu.", "Promethium has no stable isotope, so this crystal is radioactive.", "The gap in r²SCAN+rVV10 is usually too narrow, but the 4f levels that are left out, above all Pr's and Tb's, can really lie inside a wide gap, and make the real one narrower still."], "values": {"formation_energy_eV_per_atom": -2.157, "energy_above_hull_meV_per_atom": 36, "band_gap_eV": 4.74, "gap_is_direct": false, "least_direct_gap_eV": 4.79, "density_g_per_cm3": 3.59, "volume_Å3_per_atom": 36.16, "magnetic_order_without_4f_moments": "none", "dimensions_of_bonding": 3, "is_polar": false, "nearest_neighbours_Å": {"Pm–Br": 2.87, "Ca–Br": 2.88, "K–Br": 3.24}, "neighbours": {"K": "6 Br at 3.24 Å [KBr₆ octahedron, angles 87 to 93°]", "Ca": "6 Br at 2.88 Å [CaBr₆ octahedron, angles 83 to 96°]", "Pm": "6 Br at 2.87 Å [PmBr₆ octahedron, angles 84 to 96°]", "Br": "1 Pm at 2.87 Å, 1 Ca at 2.88 Å and 1 K at 3.24 Å"}, "lowest_mixture_of_other_formulas": [{"formula": "K2PmBr5", "space_group": "Pnma", "share_of_atoms": 0.444, "formation_energy_eV_per_atom": -2.125, "structure_is_by_analogy": true}, {"formula": "CaBr2", "space_group": "R-3m", "share_of_atoms": 0.333, "formation_energy_eV_per_atom": -2.298, "structure_is_from": "Alexandria"}, {"formula": "PmBr3", "space_group": "Cmcm", "share_of_atoms": 0.222, "formation_energy_eV_per_atom": -2.172, "structure_is_by_analogy": true}], "energy_above_that_mixture_meV_per_atom": 36}, "structure": {"cell": {"a": 7.436, "c": 13.595}, "sites": [["K", "2b", 0, 0, 0], ["Ca", "2c", "1/3", "2/3", 0.25], ["Pm", "2d", "2/3", "1/3", 0.25], ["Br", "12i", 0.001, 0.3671, 0.6293]], "relaxed_in": "r²SCAN+rVV10", "before_relaxation": {"source": "a calculated one from the Alexandria database", "space_group": "P-31c", "cell": {"a": 7.552, "c": 14.305}, "sites": [["K", "2b", 0, 0, 0], ["Ca", "2c", "1/3", "2/3", 0.25], ["Pm", "2d", "2/3", "1/3", 0.25], ["Br", "12i", 0.0028, 0.3702, 0.6349]]}}, "notes_on_the_results": {"notes": ["Through its 6 Br, Ca shares edges with 3 Pm. Through its 6 Br, Pm shares edges with 3 Ca. That count leaves out K.", "The CaBr₂ in the mixture lies 7 meV per atom below a measured form, which is in space group Pnnm (COD 4031227).", "No moments survive from a start with parallel spins.", "The band gap is indirect, from Γ to M. The least direct gap lies at M."], "on_the_method": {"known_error": "On compounds with a large volume per atom in our tests, it missed measured formation enthalpies by 0.06 eV per atom and volumes by 1.7% on average. Its competing phases and elements may have used any of our builds. Put on one zero, their energies agreed within 0.13 meV per atom in nine of ten, but about one magnetic run in fifty ended in another state."}}, "run_times": {"relaxation_and_ground_state": ["The learned potential PET-OMat, first guess at the structure, which DFT may not use (18 atoms): 11 s on 4 vCPUs (AMD EPYC).", "Our DFT code, r²SCAN+rVV10 single point (18 atoms, 18 k-points, spin-polarised): 35 s on 4 vCPUs (Intel Xeon).", "Our DFT code, r²SCAN+rVV10 relaxation, 2 runs (18 atoms): 7 s (75 k-points, 2 steps) and 21 s (18 k-points, 7 steps) on 16 vCPUs (Intel Xeon).", "Our DFT code, r²SCAN+rVV10 single point with band energies, 2 runs (18 atoms, 18 k-points): 8 s (bands at 10 k-points) and 16 s (bands at 29 k-points) on 16 vCPUs (Intel Xeon).", "Together these used 17 vCPU-minutes."]}}